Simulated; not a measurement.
{"formula": "Cu2CdSnSe2S2", "space_group": "Fmm2", "property": "point defect", "of": {"defect": "Co on Sn's site"}, "method": {"name": "DD-RSH-CAM supercell at one k-point, with the atoms held where r²SCAN left them after a search in PBEsol, and corrected for its size", "program": "VASP 6.6.1, with our DFT code for the band gap and the permittivities, and pydefect 0.10.1 for the correction", "known_error": "Only four levels of V to Ni in semiconductors were checked, which were 0.5 eV from measured ones on average and up to 1.2."}, "notes": ["Charges from +1 to −3 were calculated, in a supercell of 48 atoms whose images lie 10.6 Å apart. There, at one mean-value k-point, away from Γ, VASP relaxed 25 defect structures with PBEsol, and then, with r²SCAN, the best at each charge that the defect held. A relaxation stops, often at its first step in the second functional, once it is predicted to gain under 4 meV more in the first or 8 meV in the second, and that gain is counted. One that runs out of steps may have up to 50 meV left. The size correction (after Kumagai and Oba) uses a static permittivity of 12.5 to 12.8 by axis, from our DFT code's perturbation theory with r²SCAN. That functional gives this crystal a direct gap of only 0.19 eV, so the permittivity is a rough one, from a coarse k-mesh that avoids the points of high symmetry.", "Only the nearest neighbours are listed, so longer bonds may be left out.", "The remaining notes are on the crystal's structure and ground state.", "r²SCAN puts Cu's and Ag's filled d levels too high, so such a compound's gap is typically 0.6 to 1.1 eV too narrow, and can close."], "caution": "Some of these results are doubtful; see the notes after them.", "structure": {"cell": {"a": 8.08, "b": 8.071, "c": 11.194}, "sites": [["Cu", "8b", 0.25, 0.25, 0], ["Cd", "4a", 0, 0, 0.2282], ["Sn", "4a", 0, 0, 0.7345], ["Se", "8d", 0.2464, 0, 0.8776], ["S", "8c", 0, 0.2393, 0.5976]], "relaxed_in": "r²SCAN", "starting_structure": "a calculated one from the Open Quantum Materials Database"}, "values": {"host_band_gap_eV": 1.14}, "ground_state": {"method": "r²SCAN", "program": "our DFT code", "energy_above_hull_meV_per_atom": 20, "magnetic_order": "none"}, "notes_on_the_results": {"notes": ["Those differ slightly, which adds to the error of any difference between the runs, and can by itself fail a check.", "VASP then ran DD-RSH-CAM on five of the defect's structures and on the perfect cell, with the atoms held. Those are the states that were stable in r²SCAN or might become so, with any other spin that lay lowest in PBEsol but that neither of the two could hold, and the hybrid hasn't tested any other charge. The valence-band top is the perfect cell's highest level, moved by r²SCAN's step from its k-point to the true top, and the gap of 1.1 eV is DD-RSH-CAM's by our DFT code. These values leave out spin–orbit coupling, which narrows the ground state's gap by 0.02 eV. DD-RSH-CAM's share of exact exchange falls from 100% at short range to 9% at long range, which is the inverse of the crystal's electronic permittivity, and is half way between at 0.4 Å. In our tests DD-RSH-CAM gives Cu₂O its measured gap, but makes those of CuCl, CuBr and CuI 0.5 to 0.8 eV too wide.", "As the Fermi level rises through the gap, the defect's charge seems to go from 0 to −2. (0/−2) isn't settled, and came out 0.82 eV above the valence-band top and 0.31 eV below the conduction-band bottom. It takes more than one electron at once (negative U), and there the charge −1 lies 0.42 eV higher. No positive state was found to be stable in the gap.", "Counting from the valence-band top, the study from r²SCAN's energies, in HSE06's gap of 0.9 eV, has (+1/−1) at 0.40 eV. That puts (+1/−1) 0.46 eV below HSE06's conduction-band bottom. Not all of that study's levels are settled.", "At a charge of −2, with three unpaired electrons and 96% of the atoms' spin on one Co, it has 2 S at 2.28 Å and 2 Se at 2.41 Å, where Sn had 2 S at 2.47 Å and 2 Se at 2.56 Å. At a charge of 0, with one unpaired electron and 59% of the atoms' spin on one Co, it has 2 S at 2.26 Å and 2 Se at 2.38 Å, where Sn had 2 S at 2.47 Å and 2 Se at 2.56 Å.", "In DD-RSH-CAM some of the charge is in a band at a charge of −3, so that state is left out.", "At a charge of 0, DD-RSH-CAM leaves a force of 1.7 eV/Å, net of any in the perfect cell, on an atom, so that state might gain up to some tenths of an eV by relaxing.", "Where Co has a partly filled d or f shell, its levels are less sure, since its structures and spins come from semilocal functionals, and a hybrid too can misplace such a shell. At a charge of 0 the host's own atoms have taken moments in the hybrid, which the runs without spin lack. That can make it far too stable, so these levels and energies can't be trusted."]}, "run_times": {"this_property": ["Our DFT code, r²SCAN DFPT permittivity and Born charges with their ground state (8 atoms, 200 k-points, 10×10×10 k-mesh for the density and further k-points of its own for the field's response): 86 s on 16 vCPUs (AMD EPYC).", "Our DFT code, RPA@r²SCAN dielectric matrix at one q-point with its ground state (8 atoms, 4 k-points, 761 empty bands, 150 eV screening cutoff): 35 s on 16 vCPUs (AMD EPYC).", "Our DFT code, DD-RSH-CAM single point (8 atoms, 75 k-points): 86 s on 16 vCPUs (AMD EPYC).", "Our DFT code, DD-RSH-CAM's screened stand-in single point with band energies (8 atoms, 75 k-points, bands at 2 k-points): 78 s on 16 vCPUs (AMD EPYC).", "Our DFT code, r²SCAN single point (8 atoms, 4×4×4 k-mesh): 8 s on 4 vCPUs (AMD EPYC).", "Our DFT code, HSE06 single point with band energies, 2 runs (8 atoms, 75 k-points): 71 s (bands at 2 k-points) and 96 s (bands at 4 k-points) on 16 vCPUs (AMD EPYC).", "Our DFT code, HSE06 single point (8 atoms, 75 k-points): 55 s on 16 vCPUs (AMD EPYC).", "Our DFT code, r²SCAN single point with band energies (8 atoms, 5×5×5 k-mesh, bands at 4 k-points): 13 s on 4 vCPUs (AMD EPYC).", "Our DFT code, r²SCAN DFPT permittivity and Born charges with their ground state (8 atoms, 4×4×4 k-mesh): 3.3 min on 16 vCPUs (AMD EPYC).", "Our DFT code, r²SCAN DFPT Γ-point phonons with their ground state (8 atoms, 4×4×4 k-mesh): 11 min on 16 vCPUs (AMD EPYC).", "pydefect, finite-size charge corrections, 32 runs: 2 to 4 s each on 4 vCPUs, summing to 88 s.", "Its runs, timed or not, include those on the perfect crystal, and the semilocal search for the defect's structures."]}}